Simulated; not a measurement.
{"formula": "MgMn4Si8O22", "space_group": "P-1", "property": "effective masses", "method": {"name": "r²SCAN+U without spin–orbit coupling or phonons, as the bare bands' conductivity masses, averaged over each edge's carriers at 300 K", "program": "The DFT code and BoltzTraP2 26.3.1"}, "notes": ["A carrier's mass is the harmonic mean over directions.", "The distance to the next band is the least at one k-point, among the states within 0.1 eV of the edge.", "The moments are held in their order, which a real crystal may have lost at 300 K. Another order, even of nearly the same energy, can halve or double a heavy mass.", "Values are capped at 50 mₑ. A heavier mass is only rough, and the interpolation's noise can make it far too light.", "These masses can depend strongly on the U, and with the same U two codes differed by a quarter in one of our tests. Real carriers in such a crystal may hop as small polarons, which are left out.", "The remaining notes are on the crystal's structure and ground state.", "In our tests on oxides, the gap in r²SCAN with a U missed measured ones by 0.5 eV on average, and was about as often too wide as too narrow.", "r²SCAN+U can choose the wrong magnetic order, or give one to a crystal that really has none."], "caution": "Some of these results are doubtful; see the notes after them.", "structure": {"cell": {"a": 7.275, "b": 7.315, "c": 9.246, "alpha": 90.67, "beta": 108.51, "gamma": 115.88}, "sites": [["Mg", "1a", 0, 0, 0], ["Mn", "2i", 0.2671, 0.8088, 0.2182], ["Mn", "2i", 0.3548, 0.1396, 0.8907], ["Si", "2i", 0.0758, 0.2906, 0.2961], ["Si", "2i", 0.1883, 0.4958, 0.8917], ["Si", "2i", 0.2402, 0.8783, 0.5562], ["Si", "2i", 0.4887, 0.3229, 0.2547], ["O", "2i", 0.0142, 0.2394, 0.4486], ["O", "2i", 0.0095, 0.471, 0.2325], ["O", "2i", 0.0613, 0.2769, 0.934], ["O", "2i", 0.0711, 0.9188, 0.8309], ["O", "2i", 0.2503, 0.94, 0.3955], ["O", "2i", 0.3311, 0.3809, 0.3152], ["O", "2i", 0.3329, 0.6922, 0.034], ["O", "2i", 0.3442, 0.1279, 0.1083], ["O", "2i", 0.3402, 0.7156, 0.6068], ["O", "2i", 0.3607, 0.4826, 0.8155], ["O", "2i", 0.3877, 0.0766, 0.7031]], "relaxed_in": "r²SCAN+U (U = 1.7 eV on Mn)", "starting_structure": "a calculated one from the Materials Project"}, "values": {"electron_mass_mₑ": "over 50", "electron_masses_by_direction_mₑ": {"at 7° from c": "over 50", "at 9° from the normal to the bc plane": "over 50", "at 7° from b": "over 50"}, "electron_density_of_states_mass_mₑ": 17, "effective_density_of_conduction_states_at_300_K_per_cm3": 1.7e+21, "distance_to_the_next_conduction_band_of_its_spin_eV": 0.09, "hole_mass_mₑ": "over 50", "hole_masses_by_direction_mₑ": {"at 9° from c": 50, "at 12° from b": "over 50", "at 8° from the normal to the bc plane": "over 50"}, "hole_density_of_states_mass_mₑ": 15, "effective_density_of_valence_states_at_300_K_per_cm3": 1.5e+21, "distance_to_the_next_valence_band_of_its_spin_eV": 0.23}, "ground_state": {"method": "r²SCAN+U", "program": "dft", "energy_above_hull_meV_per_atom": 78, "magnetic_order": "antiferromagnetic"}, "notes_on_the_results": {"notes": ["Electrons: 99 mₑ at 7° from c, 400 at 9° from the normal to the bc plane and 2700 at 7° from b, with a harmonic mean of 230. Their density-of-states mass, with all bands and valleys, is 16.9 mₑ. At the edge's own wavevector, the next band of its spin lies 0.11 eV higher. Among the states within 0.1 eV of the edge, that vertical distance falls to about 0.09 eV.", "Holes: 49.5 mₑ at 9° from c, 520 at 12° from b and 1000 at 8° from the normal to the bc plane, with a harmonic mean of 130. Their density-of-states mass, with all bands and valleys, is 15.2 mₑ. At the edge's own wavevector, the next band of its spin lies 0.26 eV lower. Among the states within 0.1 eV of the edge, that vertical distance falls to about 0.23 eV.", "The gap of these bands, 0.49 eV, is well under HSE06's, 1.51, but HSE06 can overstate the gaps of such compounds, so either may be the nearer.", "The real crystal may be a metal, without these band edges.", "The magnetic cell is twice as large as the crystal's primitive cell. That folds the bands, so the next band can be the same one, brought from another wavevector."], "on_the_method": {"known_error": "We have no test on magnets or on bands as narrow as its electrons' and holes', whose masses depend strongly on the functional and the U, and whose real carriers often hop as small polarons."}}, "run_times": {"this_property": ["r²SCAN+U single point with band energies, 6 runs (70 atoms, 60 k-points, spin-polarised): from 2.4 min (bands at 40 k-points) to 9.4 min (bands at 160 k-points) on 16 vCPUs (Intel Xeon), summing to 33 min.", "BoltzTraP2, band interpolation and Boltzmann transport (70 atoms, 8 bands, 37 irreducible k-points): 2 s on 4 vCPUs (AMD EPYC).", "Together these used 8.8 vCPU-hours."]}}